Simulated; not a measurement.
{"material": "amorphous SiO₂/largely crystalline HfO₂ with an oxide layer of 50% Ge and 50% Mo", "family": "dipole layers between amorphous silica and largely crystalline hafnia", "design": {"dopant": "Mo", "codopant": "Ge", "share": 50}, "added_cations_1e14_per_cm2": {"Ge": 3.63, "Mo": 3.63}, "method": "Learned potentials made this structure. NEP89 quenched the two films, and PET-MAD relaxed them, and then, with every mass set to 25 u, melted the middle of the stack at 5000 K, held it at 3200 K for 4.5 ps, cooled it to 1400 K in 9 ps and then to 100 K, and relaxed it. r²SCAN at 500 eV (PAW, Γ point, dipole correction) then relaxed it for up to 12 steps, towards 0.12 eV/Å. Atoms tagged 0 stayed where the potentials put them, and those tagged 2 moved as one body. The undoped stacks' and crystalline oxides' values were calculated beforehand in the DFT code, with the same PAW files. A threshold shift is the vacuum step of a blank, which is the same stack with a layer of HfO₂, less this stack's.", "check_against_measurements": "This method missed its check: for six elements, differences between mean shifts were 0.32 V off, where 0.25 was allowed and predicting no change gives 0.44. That supports a large change's direction, and not its size. The other quantities are unchecked. No measured shift was compared for Ge. No measured shift was compared for Mo.", "limits": "There is no silicon channel, gate metal or fixed charge, and the layer was put at the interface by hand. The potentials have no explicit long-range electrostatics. PET-MAD's energies favour large dipoles more than r²SCAN's do, so it probably exaggerates differences between layers. The slab's free faces can set its gap. The melt's height is fixed by an assumed volume for each oxide, which the added thickness mostly repeats.", "note": "This is one small glass. Its step scatters from glass to glass by 0.6 to 1.2 V, depending on the layer, so only the mean of many is a prediction. A state's shares are as the DFT code divides it among the atoms, and another division would give other shares.", "zero_of_the_shifts": "The blank only adds HfO₂ to HfO₂, which should shift nothing, yet its vacuum step lies 0.26 ± 0.05 V from that of the stack with no layer, for an unknown cause. So the zero of these shifts is unsure by about that much, and those from the blank were mostly more negative than the measured ones.", "threshold_shift_of_all_cells_V": {"mean": -0.362, "standard_error": 0.067, "cells": 127, "mean_from_the_stack_with_no_layer": -0.097}, "r2SCAN": {"vacuum_step_hafnia_less_silica_eV": -1.478, "slab_gap_eV": 1.419, "highest_filled_state_shares": {"Si": 0.0, "O": 0.95, "Hf": 0.05, "Mo": 0.0, "Ge": 0.0}, "lowest_empty_state_shares": {"Si": 0.0, "O": 0.38, "Hf": 0.03, "Mo": 0.57, "Ge": 0.02}, "threshold_shift_V": -0.127, "largest_force_left_eV_per_angstrom": 0.122, "dopants": {"Ge": {"effective_coordination_number": 4.39, "oxygen_bond_angstrom": 1.79, "share_of_its_oxygens_on_Si": 0.41, "share_of_its_oxygens_on_Hf": 0.59}, "Mo": {"effective_coordination_number": 4.01, "oxygen_bond_angstrom": 1.8, "share_of_its_oxygens_on_Si": 0.11, "share_of_its_oxygens_on_Hf": 0.78}}, "Si_O_Si_bridges": 41, "oxygens_on_one_Si": 14, "O_O_bonds": 0}, "structure_from_the_learned_potentials": {"cell_angstrom": [10.5, 10.5, 30.0], "elements": "Si Si O O Si O O Si O Si Si Si O O O O Si Si O O O O Si O O O O O Si O Si O O O O O Si O Si O Si O O O O O O O O O Si O Si Si Si Si O Si O O O O O Si Si O O O O O O Si O Hf O Hf O O O O O O O O O Hf O Hf Hf O O O O O O Hf Hf O Hf Hf O O O O O O Hf Hf O Hf Hf Hf O O Hf O Hf O O Hf O Hf O O Hf Hf O Hf O O O O O O Hf O O O O Hf O Hf O O Mo O O O Ge O Mo Mo O Ge O O Ge O O O Ge O O O O O Mo O O O O O", "tags": "0110000100011010001011010101101001010110101110000001011100011110110101012221211111212112122112121111211222211121222122222222121122211122112211111111111111111111111111111111", "positions_angstrom": [[4.136, 7.156, 6.331], [7.306, 10.095, 12.348], [7.4, 3.359, 11.251], [8.192, 3.64, 8.649], [0.783, 10.255, 5.983], [3.46, 0.611, 9.015], [5.888, 6.121, 8.55], [5.118, 7.901, 11.95], [10.328, 5.417, 7.928], [1.398, 2.364, 6.476], [1.23, 7.497, 5.902], [7.233, 6.605, 13.232], [6.334, 8.956, 11.745], [1.045, 3.868, 6.052], [2.637, 2.76, 10.069], [9.166, 0.664, 8.848], [3.33, 0.616, 7.408], [4.938, 7.411, 8.946], [1.249, 4.444, 13.085], [4.761, 0.127, 6.868], [5.358, 2.13, 12.852], [4.658, 1.844, 15.476], [5.347, 4.935, 7.527], [3.137, 0.639, 11.631], [4.253, 4.158, 8.437], [4.013, 8.553, 12.905], [7.31, 9.97, 7.084], [1.445, 6.529, 9.788], [9.315, 6.674, 11.034], [4.71, 5.647, 6.212], [8.622, 3.696, 10.218], [0.608, 2.029, 7.857], [0.932, 1.259, 5.347], [1.005, 0.708, 10.083], [3.703, 7.352, 7.89], [4.104, 4.433, 11.283], [5.804, 9.42, 7.152], [5.268, 2.434, 10.186], [8.177, 4.274, 14.928], [8.168, 1.87, 6.702], [10.418, 1.565, 9.27], [9.794, 10.191, 6.579], [8.927, 9.811, 12.315], [7.063, 0.846, 11.367], [2.085, 8.788, 11.126], [0.265, 6.257, 5.459], [1.03, 7.616, 7.531], [5.348, 8.243, 6.084], [2.071, 10.156, 7.001], [5.714, 8.797, 8.656], [7.937, 3.423, 7.076], [9.891, 2.689, 10.298], [8.584, 0.428, 7.326], [2.551, 1.131, 10.229], [4.075, 3.501, 9.924], [1.57, 7.288, 11.225], [6.418, 3.913, 6.899], [10.377, 4.962, 6.366], [2.784, 7.264, 5.474], [4.565, 7.406, 10.501], [7.845, 5.118, 16.259], [9.207, 5.11, 10.682], [10.236, 6.903, 16.697], [0.256, 6.779, 8.696], [6.246, 2.217, 11.465], [5.701, 6.587, 12.714], [2.973, 2.084, 6.778], [9.504, 7.388, 9.546], [0.846, 8.879, 5.132], [0.112, 7.068, 11.914], [8.918, 4.305, 6.121], [4.134, 1.67, 13.843], [3.579, 0.345, 24.804], [10.198, 7.342, 23.341], [6.065, 2.093, 23.041], [8.64, 5.62, 20.805], [6.062, 5.592, 23.048], [5.071, 8.982, 16.021], [0.026, 1.358, 13.708], [10.294, 0.41, 21.125], [7.072, 0.803, 16.69], [2.407, 0.012, 20.205], [0.813, 9.091, 23.048], [9.43, 5.341, 18.927], [0.811, 5.593, 23.054], [3.309, 2.311, 17.169], [1.478, 5.754, 19.397], [2.286, 2.094, 24.433], [10.276, 8.84, 16.721], [8.827, 3.842, 24.809], [8.788, 2.098, 22.845], [4.632, 0.434, 21.248], [1.817, 8.797, 16.011], [3.541, 2.1, 22.849], [8.242, 8.474, 17.11], [10.198, 3.843, 23.338], [3.802, 9.182, 20.755], [2.102, 3.801, 20.843], [0.546, 0.386, 19.457], [5.527, 3.881, 19.168], [6.063, 9.092, 23.045], [6.907, 10.378, 13.898], [7.078, 2.847, 18.016], [3.539, 9.091, 22.852], [3.576, 3.842, 24.807], [8.785, 5.592, 22.852], [2.284, 5.591, 24.437], [7.123, 9.287, 15.512], [7.781, 5.146, 13.638], [3.233, 1.993, 20.738], [2.284, 9.091, 24.436], [8.505, 6.428, 17.456], [8.827, 0.345, 24.799], [8.826, 7.342, 24.811], [7.534, 9.091, 24.433], [4.788, 7.175, 21.169], [10.202, 0.343, 23.332], [6.386, 3.841, 24.858], [3.536, 5.592, 22.851], [7.535, 2.094, 24.429], [3.576, 7.342, 24.806], [4.951, 0.343, 23.334], [6.388, 0.344, 24.858], [1.136, 3.841, 24.864], [0.472, 3.879, 19.534], [7.533, 5.591, 24.436], [9.546, 2.376, 18.978], [0.88, 2.95, 14.399], [1.138, 0.344, 24.859], [1.136, 7.345, 24.868], [6.385, 7.343, 24.861], [6.882, 5.02, 20.098], [4.948, 3.607, 17.101], [2.356, 7.596, 20.819], [4.948, 3.842, 23.333], [8.788, 9.089, 22.85], [7.162, 3.0, 14.992], [9.729, 0.179, 17.739], [0.814, 2.094, 23.045], [4.948, 7.34, 23.335], [2.942, 2.76, 13.573], [3.191, 5.546, 20.783], [0.513, 8.74, 18.841], [1.767, 2.938, 16.204], [8.239, 1.298, 18.264], [4.27, 2.237, 19.055], [9.921, 4.06, 21.156], [7.342, 7.628, 14.488], [0.871, 7.38, 19.908], [9.382, 9.618, 15.07], [5.978, 7.174, 19.544], [3.015, 4.776, 12.794], [8.068, 7.081, 11.928], [6.21, 2.456, 16.314], [2.6, 6.434, 12.171], [3.434, 0.228, 14.051], [2.709, 9.711, 12.621], [5.431, 8.861, 19.429], [7.56, 0.513, 19.562], [7.618, 7.426, 20.147], [10.128, 10.176, 13.533], [1.643, 2.172, 19.01], [9.7, 3.807, 14.944], [4.614, 3.773, 21.074], [3.162, 0.329, 17.311], [3.829, 5.162, 14.205], [3.415, 9.154, 16.734], [4.467, 5.625, 19.202], [10.098, 7.113, 21.073], [3.357, 8.238, 18.18], [6.349, 6.738, 17.887], [1.156, 9.377, 13.447]]}, "structure_after_r2SCAN": {"cell_angstrom": [10.5, 10.5, 30.0], "elements": "Si Si O O Si O O Si O Si Si Si O O O O Si Si O O O O Si O O O O O Si O Si O O O O O Si O Si O Si O O O O O O O O O Si O Si Si Si Si O Si O O O O O Si Si O O O O O O Si O Hf O Hf O O O O O O O O O Hf O Hf Hf O O O O O O Hf Hf O Hf Hf O O O O O O Hf Hf O Hf Hf Hf O O Hf O Hf O O Hf O Hf O O Hf Hf O Hf O O O O O O Hf O O O O Hf O Hf O O Mo O O O Ge O Mo Mo O Ge O O Ge O O O Ge O O O O O Mo O O O O O", "tags": "0110000100011010001011010101101001010110101110000001011100011110110101012221211111212112122112121111211222211121222122222222121122211122112211111111111111111111111111111111", "positions_angstrom": [[4.136, 7.156, 6.331], [7.431, 10.103, 12.155], [7.446, 3.377, 11.233], [8.192, 3.64, 8.649], [0.783, 10.255, 5.983], [3.46, 0.611, 9.015], [5.888, 6.121, 8.55], [5.217, 7.921, 11.907], [10.328, 5.417, 7.928], [1.398, 2.364, 6.476], [1.23, 7.497, 5.902], [7.351, 6.656, 13.215], [6.417, 8.969, 11.608], [1.045, 3.868, 6.052], [2.678, 2.771, 10.103], [9.166, 0.664, 8.848], [3.33, 0.616, 7.408], [4.938, 7.411, 8.946], [1.369, 4.472, 13.018], [4.761, 0.127, 6.868], [5.463, 2.071, 12.757], [4.852, 1.835, 15.363], [5.347, 4.935, 7.527], [3.17, 0.65, 11.627], [4.253, 4.158, 8.437], [4.131, 8.581, 12.878], [7.31, 9.97, 7.084], [1.465, 6.523, 9.772], [9.381, 6.702, 11.035], [4.71, 5.647, 6.212], [8.661, 3.726, 10.201], [0.608, 2.029, 7.857], [0.932, 1.259, 5.347], [1.014, 0.724, 10.1], [3.703, 7.352, 7.89], [4.219, 4.435, 11.264], [5.804, 9.42, 7.152], [5.321, 2.429, 10.112], [8.329, 4.322, 14.841], [8.168, 1.87, 6.702], [10.423, 1.564, 9.265], [9.794, 10.191, 6.579], [9.066, 9.869, 12.083], [7.14, 0.847, 11.181], [2.142, 8.793, 11.122], [0.265, 6.257, 5.459], [1.03, 7.616, 7.531], [5.348, 8.243, 6.084], [2.071, 10.156, 7.001], [5.714, 8.797, 8.656], [7.937, 3.423, 7.076], [9.924, 2.715, 10.279], [8.584, 0.428, 7.326], [2.563, 1.141, 10.231], [4.118, 3.494, 9.912], [1.637, 7.286, 11.199], [6.418, 3.913, 6.899], [10.377, 4.962, 6.366], [2.784, 7.264, 5.474], [4.591, 7.393, 10.504], [8.026, 5.137, 16.194], [9.233, 5.142, 10.679], [10.405, 6.958, 16.33], [0.256, 6.779, 8.696], [6.323, 2.206, 11.368], [5.818, 6.63, 12.697], [2.973, 2.084, 6.778], [9.537, 7.422, 9.554], [0.846, 8.879, 5.132], [0.192, 7.068, 11.911], [8.918, 4.305, 6.121], [4.254, 1.655, 13.763], [3.936, 0.445, 24.453], [10.556, 7.443, 22.989], [6.422, 2.194, 22.689], [8.994, 5.708, 20.452], [6.42, 5.692, 22.696], [5.313, 9.186, 15.929], [0.193, 1.426, 13.496], [10.654, 0.509, 20.767], [7.336, 0.862, 16.472], [2.739, 0.121, 19.929], [1.171, 9.191, 22.697], [9.804, 5.411, 18.597], [1.168, 5.694, 22.702], [3.478, 2.456, 16.97], [1.832, 5.874, 19.05], [2.643, 2.194, 24.081], [10.568, 8.868, 16.383], [9.185, 3.942, 24.458], [9.145, 2.198, 22.494], [4.982, 0.524, 20.892], [2.204, 8.59, 15.854], [3.898, 2.2, 22.497], [8.571, 8.622, 16.932], [10.556, 3.943, 22.986], [4.186, 9.273, 20.357], [2.457, 3.921, 20.481], [0.913, 0.434, 19.114], [5.836, 3.957, 18.884], [6.421, 9.192, 22.694], [7.079, 10.385, 13.712], [7.318, 2.862, 17.798], [3.897, 9.191, 22.5], [3.934, 3.943, 24.456], [9.143, 5.692, 22.501], [2.642, 5.692, 24.086], [7.371, 9.394, 15.376], [7.961, 5.214, 13.558], [3.528, 2.063, 20.442], [2.642, 9.192, 24.084], [8.734, 6.567, 17.262], [9.185, 0.446, 24.448], [9.183, 7.443, 24.459], [7.891, 9.191, 24.082], [5.153, 7.268, 20.809], [10.559, 0.443, 22.981], [6.743, 3.942, 24.507], [3.893, 5.692, 22.499], [7.893, 2.194, 24.078], [3.933, 7.442, 24.454], [5.309, 0.444, 22.983], [6.746, 0.445, 24.507], [1.493, 3.941, 24.513], [0.812, 4.003, 19.18], [7.891, 5.692, 24.084], [9.815, 2.522, 18.631], [1.018, 3.0, 14.303], [1.496, 0.444, 24.507], [1.493, 7.445, 24.517], [6.743, 7.444, 24.51], [7.189, 5.163, 19.763], [5.184, 3.706, 16.856], [2.691, 7.696, 20.526], [5.305, 3.943, 22.982], [9.145, 9.189, 22.499], [7.31, 3.055, 14.804], [10.087, 0.297, 17.371], [1.171, 2.195, 22.694], [5.306, 7.441, 22.983], [3.093, 2.783, 13.524], [3.534, 5.668, 20.448], [0.822, 8.806, 18.496], [1.921, 3.173, 16.099], [8.604, 1.349, 17.975], [4.552, 2.3, 18.766], [10.278, 4.156, 20.811], [7.473, 7.642, 14.489], [1.223, 7.476, 19.586], [9.509, 9.706, 14.844], [6.338, 7.221, 19.159], [3.145, 4.815, 12.768], [8.168, 7.185, 11.927], [6.41, 2.494, 16.148], [2.698, 6.455, 12.13], [3.535, 0.227, 14.034], [2.802, 9.703, 12.601], [5.942, 8.947, 19.17], [8.024, 0.523, 19.293], [8.132, 7.399, 19.427], [10.239, 10.265, 13.314], [1.932, 2.256, 18.714], [9.836, 3.804, 14.862], [4.963, 3.873, 20.763], [3.054, 0.49, 16.935], [3.943, 5.206, 14.187], [3.642, 9.337, 16.548], [4.786, 5.715, 18.86], [10.441, 7.205, 20.741], [3.687, 8.694, 18.171], [6.498, 6.91, 17.45], [1.251, 9.417, 13.464]]}, "run_times": ["melt and quench of 2 cells with the learned potential PET-MAD, 64 runs (172 atoms): 2,213 to 8,244 s each on 4 vCPUs (AMD EPYC, Intel Xeon).", "r²SCAN relaxation, 128 runs (172 atoms): 115 to 1,035 s each on 16 vCPUs (AMD EPYC, Intel Xeon).", "HSE06 single point, 4 runs (172 atoms): 483 to 725 s each on 16 vCPUs (AMD EPYC, Intel Xeon)."]}